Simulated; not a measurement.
{"formula": "ScPt6Cu5", "space_group": "P2/m", "property": "electric field gradients and quadrupole couplings", "method": {"name": "r²SCAN", "program": "dft", "known_error": "These runs use's own PAW data, which differ from the ground state's."}, "notes": ["The gradients are for atoms at rest. Vzz is the tensor's principal value of largest size. A coupling is the size of eQVzz/h, for the isotope's tabulated quadrupole moment Q (Stone, IAEA, INDC(NDS)-0833, 2021). A site's number counts its element's sites in the structure's order.", "Spin–orbit coupling is left out, which can move the gradients at and beside Pt. In our tests it moved some heavy elements' by next to nothing, and Bi's in Bi₂Se₃ by over half."], "caution": "Some of these results are doubtful; see the notes after them.", "values": {"sites": {"Sc": {"Vzz_1e21_V_per_m2": -1.96, "asymmetry": 0.01, "isotope": "45Sc", "quadrupole_coupling_size_MHz": 10.4, "highest_NQR_line_MHz": 2.23}, "Pt1": {"Vzz_1e21_V_per_m2": 15.7, "asymmetry": 0.16, "Vzz_axis": "at 62° to its shortest bond (to Cu)"}, "Pt2": {"Vzz_1e21_V_per_m2": 12.4, "asymmetry": 0.24, "Vzz_axis": "at 52° to its shortest bond (to Cu)"}, "Cu1": {"Vzz_1e21_V_per_m2": 3.13, "asymmetry": 0.31, "isotope": "63Cu", "quadrupole_coupling_size_MHz": 16.7, "highest_NQR_line_MHz": 8.46}, "Cu2": {"Vzz_1e21_V_per_m2": 1.49, "asymmetry": 0.51, "isotope": "63Cu", "quadrupole_coupling_size_MHz": 7.9, "highest_NQR_line_MHz": 4.12}, "Cu3": {"Vzz_1e21_V_per_m2": -0.51, "asymmetry": 0.77, "isotope": "63Cu", "quadrupole_coupling_size_MHz": 2.69, "highest_NQR_line_MHz": 1.47}}}, "structure": {"cell": {"a": 4.578, "b": 5.579, "c": 6.616, "beta": 94.44}, "sites": [["Sc", "1a", 0, 0, 0], ["Pt", "2j", 0.5, 0.2555, 0], ["Pt", "4o", 0.1712, 0.253, 0.3388], ["Cu", "1b", 0, 0.5, 0], ["Cu", "2m", 0.3385, 0, 0.6642], ["Cu", "2n", 0.328, 0.5, 0.6742]], "relaxed_in": "r²SCAN", "starting_structure": "a calculated one from the Alexandria database"}, "ground_state": {"method": "r²SCAN", "program": "dft", "energy_above_hull_meV_per_atom": 58, "magnetic_order": "none"}, "notes_on_the_results": {"notes": ["By Löwdin's projections in the DFT code, Pt1's d orbitals hold 9.13 electrons, and dxy + dx²−y² − (dxz + dyz)/2 − dz² is −0.06, with z along the axis of Vzz; Pt2's d orbitals hold 9.15 electrons, and dxy + dx²−y² − (dxz + dyz)/2 − dz² is −0.08, with z along the axis of Vzz. These counts move charge from anions to cations, so they compare only between sites with like neighbours, and to about 0.03 electron. A positive imbalance makes Vzz more positive, but uneven p orbitals, which aren't counted, often outweigh it.", "The gradient at Pt1 and Pt2 is what is left of large parts that cancel.", "At Sc, Cu1, Cu2 and Cu3, a coarser mesh of k-points may change the gradient by up to a quarter, or by 0.04 × 10²¹ V/m² where it is small.", "We haven't compared a gradient at Pt1 and Pt2 with measurement, so the known error doesn't cover it."]}, "run_times": {"this_property": ["r²SCAN single point with electric field gradients (12 atoms, 1,056 k-points): 1.9 min on 16 vCPUs (Intel Xeon).", "r²SCAN single point with electric field gradients on a coarser k-mesh as a check (12 atoms, 540 k-points): 86 s on 4 vCPUs (Intel Xeon).", "r²SCAN single point (12 atoms, 540 k-points): 46 s on 16 vCPUs (Intel Xeon).", "Together these used 49 vCPU-minutes."]}}